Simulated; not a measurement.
{"property": "how strain changes a hop's barrier", "host": "zinc-blende GaSb", "formula": "GaSb", "defect": "Ca on a site of Ga paired with a vacancy of Ga", "symbol": "Ca_Ga–v_Ga", "method": "Plane-wave PAW DFT, in a supercell of 256 sites with one k-point away from Γ, Gaussian smearing of 0.01 eV and no symmetry, at 0 K and without vibrations, dispersion or spin–orbit coupling. The starts are the lowest form and the highest saddle of the lowest path for long-range travel that a search with elastic bands had found in r²SCAN, without strain and with an older build. That path keeps the vacancy within 6.0 Å of the guest. r²SCAN relaxed the atoms to 0.005 eV/Å without strain, and to 0.01 at each strain of the series. The saddle, to twice those forces, came from a minimum-mode search that tested its curvature and order once but not its ends, and was mostly followed by relaxations across that mode and our own Newton steps along it. HSE06 and PBEsol each moved the atoms again, without strain. Each method has its own lattice and elastic constants, and its cutoff's middle is 450 eV in r²SCAN, 390 eV in HSE06 and 390 eV in PBEsol. Each relaxed cell was searched for lower electronic states. A strained one starts from the unstrained structure and magnetic order, so another form may come lower under strain. Dipoles come from the stress less the perfect supercell's, averaged over the defect's own symmetry. Charged formation energies have Kumagai and Oba's correction, with r²SCAN's static permittivity and its slope in the strain. Their dipoles take the band edge's own slope, in place of the program's estimated offset. A barrier is a plain difference of energies.", "known_error": "This kind missed its check against measurements. The main methods missed five measured migration volumes, all small, by 93% of their mean size on average. Only one was in a host with a gap, germanium, where r²SCAN has the right sign but over twice the size. No saddle's anisotropy was checked. A migration volume can depend on the supercell's size, mostly in oxides and Ge. In r²SCAN a larger supercell changed 13 of 77 migration volumes by over 10% and 0.5 Å³, with a median of 19% among those. Ten of them were among the 32 in oxides, and two among the five in Ge.", "definitions": "Strain and stress are positive in tension. The conventional cell's a lies along x and its b in the plane of x and y, and tensors are listed as xx, yy, zz, yz, xz and xy. The elastic dipole is minus the formation energy's slope in the strain, with the atoms' chemical potentials fixed. The relaxation volume is that energy's slope in the pressure, where 1 Å³ is 6.24 meV/GPa. It's the crystal's change of volume at a fixed number of sites. An atom's listed neighbours are only its nearest, and may leave out bonds that are over about a tenth longer. So these volumes and the series leave out the new site that a vacancy's atom may take elsewhere, which its formation volume and enthalpy would include. A charged defect's values depend on where its electrons go, and have the Fermi level tied to the valence band's top unless they name the conduction band. Where a strain splits either edge, dipoles and slopes take its mean. The barrier is the saddle's energy over the lowest form's, which needn't lie beside it, and leaves out the defect's formation. The migration dipole is the saddle's less the mean over the lowest form's orientations, and a positive migration volume means that pressure raises the barrier. Under biaxial strain the crystal is a film on the named plane with a free face, and under uniaxial stress a bar along the named direction with free sides, both by linear elasticity. Planes or directions that are alike in r²SCAN are listed apart where another method tells them apart. They may be alike only by chance. Otherwise that method's state has less symmetry, or a slight distortion was averaged away in r²SCAN, and then which of them is singled out is arbitrary. Slopes are for the printed orientation under each equivalent plane or direction. The series takes at each sign the one that lowers the energy most, as if the defect could turn, and does so for the form and the saddle separately, so it gives the easiest copy of this hop, which needn't be enough for long-range travel. The barrier's slopes hold only while a strain splits the lowest form's orientations by less than kT.", "notes": ["The guest and the vacancy have formal charges of one sign, so the pair may not stay together.", "Another path's top lay within 0.15 eV of this saddle, and could come lower under strain.", "This charge needn't be the stable one at a given Fermi level.", "In r²SCAN the correction for the charge's images gives +8 Å³ of the relaxation volume of the lowest form, which is less sure for that.", "In r²SCAN the correction for the charge's images gives +8 Å³ of the relaxation volume of the saddle, which is less sure for that.", "At a biaxial strain of -2% in r²SCAN, the saddle may have changed its form, as an atom moved 0.54 Å and its energy is 41 meV higher than the stresses account for."], "host_crystal": {"space_group": "F-43m", "a_b_c_Å": {"r²SCAN": [6.132, 6.132, 6.132], "HSE06": [6.141, 6.141, 6.141], "PBEsol": [6.111, 6.111, 6.111]}, "volume_per_atom_Å3": {"r²SCAN": 28.82, "HSE06": 28.94, "PBEsol": 28.53}, "bulk_modulus_GPa": {"r²SCAN": 54, "HSE06": 54, "PBEsol": 48}, "elastic_constants_in_r²SCAN_GPa": {"C11": 87, "C12": 37, "C44": 44}, "band_gap_eV": {"r²SCAN": 0.42, "HSE06": 0.73}, "gap_under_pressure_meV_per_GPa": {"r²SCAN": 141.1, "HSE06": 153.1}}, "lowest_form": {"charge": -4, "net_spin_μB": 0, "structure_in_r²SCAN": {"point_group_within_0.04_Å": "m", "in_words": "One Ca lies between the sites, with 5 Sb at 2.95 to 3.12 Å, 2 Ga at 3.15 Å and 1 Sb at 3.48 Å. A site of Ga, which in the perfect crystal has 4 neighbours at a mean 2.65 Å, is empty, with 1 Sb at 2.21 Å, 1 Sb at 2.39 Å and 2 Sb at 2.57 Å from its middle. A site of Ga, which in the perfect crystal has 4 neighbours at a mean 2.65 Å, is empty, with 1 Sb at 2.26 Å, 2 Sb at 2.65 Å and 1 Sb at 3.35 Å from its middle. The host's other largest moves are Sb by 0.71 Å, Sb by 0.45 Å and Sb by 0.40 Å.", "nearest_atoms_Å": ["Ca 0.06 0.06 0.68", "Sb -2.80 -2.80 -1.69", "Sb 2.79 2.79 -1.67", "Sb -0.48 -0.48 -2.17", "Sb -3.03 -0.06 1.14", "Sb -0.06 -3.03 1.14", "Sb -0.02 3.05 1.17", "Sb 3.05 -0.02 1.17", "Ga -1.71 1.66 2.74", "Ga 1.66 -1.71 2.74", "Sb -0.02 -0.02 4.16"]}, "Bader_charges_and_volumes_in_r²SCAN": "Ca +1.37 e and 14.3 Å³; the perfect host's Ga +0.38 e and 20.9 Å³; the perfect host's Sb -0.38 e and 36.8 Å³", "elastic_dipole_eV": {"r²SCAN": [-1.1, -1.1, 1.4, 0.0, 0.0, -4.0], "HSE06": [-1.0, -1.0, 1.2, 0.3, 0.3, -3.6]}, "relaxation_volume_Å3": {"r²SCAN": -0.8, "HSE06": -0.7}, "relaxation_volume_with_the_Fermi_level_at_the_conduction_band_Å3": {"r²SCAN": -91.2, "HSE06": -98.8}}, "saddle": {"charge": -4, "net_spin_μB": 0, "structure_in_r²SCAN": {"point_group_within_0.04_Å": "1", "in_words": "One Ca has 4 Sb at 2.98 to 3.12 Å and 1 Ga at 3.18 Å, and lies 0.60 Å from a site of Ga, which in the perfect crystal has 4 neighbours at a mean 2.65 Å. One Ga lies between the sites, with 3 Sb at 2.55 to 2.69 Å and 1 Ca at 3.18 Å. A site of Ga, which in the perfect crystal has 4 neighbours at a mean 2.65 Å, is empty, with 1 Sb at 2.23 Å, 2 Sb at 2.42 to 2.46 Å and 1 Sb at 2.80 Å from its middle. A site of Ga, which in the perfect crystal has 4 neighbours at a mean 2.65 Å, is empty, with 2 Sb at 2.18 to 2.24 Å, 1 Sb at 2.41 Å and 1 Sb at 3.32 Å from its middle. The host's other largest moves are Sb by 0.84 Å, Sb by 0.67 Å, Sb by 0.62 Å and Sb by 0.42 Å.", "nearest_atoms_Å": ["Ca -1.72 -1.16 -1.41", "Ga 0.11 -0.03 0.92", "Sb -0.30 1.05 -2.83", "Sb -0.18 -2.70 0.83", "Sb 2.13 3.41 -2.56", "Sb -0.62 3.45 0.14", "Sb 2.64 0.19 0.68", "Sb 2.25 -2.31 3.23", "Sb -0.86 0.75 3.27", "Sb -3.92 -2.54 -2.89", "Sb -3.69 0.60 0.24"]}, "Bader_charges_and_volumes_in_r²SCAN": "Ca +1.39 e and 16.1 Å³; Ga +0.23 e and 22.3 Å³", "elastic_dipole_eV": {"r²SCAN": [3.3, 0.7, 1.3, 2.4, 1.8, 0.6], "HSE06": [3.8, -0.2, 0.0, 2.6, 2.1, 0.7]}, "relaxation_volume_Å3": {"r²SCAN": 5.2, "HSE06": 3.7}, "relaxation_volume_with_the_Fermi_level_at_the_conduction_band_Å3": {"r²SCAN": -85.2, "HSE06": -94.4}}, "hop": {"largest_moves_between_its_ends": "Ga by (0.0, 2.9, -2.9) Å, Ca by (0.0, -0.8, 0.8) Å and Sb by (0.6, -0.2, 0.6) Å", "barrier_eV": {"r²SCAN": 1.91, "HSE06": 1.9, "PBEsol": 1.61}, "migration_dipole_eV": {"r²SCAN": [3.6, 0.9, 1.6, 2.4, 1.8, 0.6], "HSE06": [4.1, 0.1, 0.3, 2.6, 2.1, 0.7], "PBEsol": [1.7, 0.9, 0.4, 2.7, 1.2, 2.9]}, "migration_volume_Å3": {"r²SCAN": 6.1, "HSE06": 4.5, "PBEsol": 3.3}, "slopes_of_the_barrier": {"meV_per_%_of_biaxial_strain": {"(0 0 1)": {"r²SCAN": -32, "HSE06": -39, "PBEsol": -22}, "(0 1 0)": {"r²SCAN": -43, "HSE06": -44, "PBEsol": -13}, "(1 0 0)": {"r²SCAN": 5, "HSE06": 31, "PBEsol": 3}}, "meV_per_%_of_strain_under_uniaxial_stress": {"[1 1 0]": {"r²SCAN": -21, "HSE06": -26, "PBEsol": -40}, "[1 -1 0]": {"r²SCAN": -10, "HSE06": -12, "PBEsol": 19}, "[1 0 -1]": {"r²SCAN": -2, "HSE06": 1, "PBEsol": 7}, "[0 1 1]": {"r²SCAN": -22, "HSE06": -12, "PBEsol": -27}, "[0 1 -1]": {"r²SCAN": 27, "HSE06": 42, "PBEsol": 30}, "[1 0 1]": {"r²SCAN": -40, "HSE06": -43, "PBEsol": -19}}}, "classical_rates_with_an_assumed_prefactor_of_1e13_per_s": {"at_400_°C": {"log10_of_hops_per_s": {"r²SCAN": -1.3, "HSE06": -1.3, "PBEsol": 1.0}, "factor_at_1_GPa_of_pressure": {"r²SCAN": 0.52, "HSE06": 0.62, "PBEsol": 0.7}, "range_of_the_methods_in_decades": 2.3}}}, "agreement_of_the_methods": "Each of the defect's volumes and slopes has 2 to 3 methods. Of the 13 that aren't close to zero, they differ on the sign of 1 (the uniaxial slope for the barrier on [1 -1 0]), and their range is a median 45% of the largest size.", "series_in_r²SCAN": {"hydrostatic_pressure": {"volume_change_%": [-1.5, 0.0, 1.5], "pressure_GPa": [0.83, 0.0, -0.77], "lowest_form": {"mean_distance_from_Ca_to_its_5_nearest_Sb_Å": [3.037, 3.056, 3.075], "mean_distance_from_an_empty_site_of_Ga_to_its_neighbours_Å": [2.551, 2.581, 2.609]}, "saddle": {"mean_distance_from_Ca_to_its_4_nearest_Sb_Å": [3.043, 3.054, 3.066], "mean_distance_from_an_empty_site_of_Ga_to_its_neighbours_less_any_that_has_left_its_site_Å": [2.482, 2.508, 2.533]}, "barrier_eV": [1.94, 1.911, 1.88]}, "biaxial_strain_on_(0 0 1)_unless_another_is_named": {"strain_%": [-2.0, -1.0, 0.0, 1.0, 2.0], "stress_GPa": [-1.99, -0.96, 0.0, 0.89, 1.71], "volume_change_per_unit_strain": 1.15, "lowest_form": {"plane": ["(0 0 1)", "(0 0 1)", null, "(0 1 0)", "(0 1 0)"], "mean_distance_from_Ca_to_its_5_nearest_Sb_Å": [3.018, 3.037, 3.056, 3.068, 3.082], "mean_distance_from_an_empty_site_of_Ga_to_its_neighbours_Å": [2.546, 2.562, 2.581, 2.606, 2.632]}, "saddle": {"plane": ["(1 0 0)", "(1 0 0)", null, "(0 1 0)", "(0 1 0)"], "mean_distance_from_Ca_to_its_4_nearest_Sb_Å": [3.098, 3.042, 3.054, 3.059, 3.065], "mean_distance_from_an_empty_site_of_Ga_to_its_neighbours_less_any_that_has_left_its_site_Å": [2.394, 2.487, 2.508, 2.533, 2.56]}, "barrier_eV": [1.898, 1.925, 1.911, 1.871, 1.805]}, "uniaxial_stress_along_[1 1 0]_unless_another_is_named": {"strain_%": [-1.0, 0.0, 1.0], "stress_GPa": [-0.92, 0.0, 0.87], "volume_change_per_unit_strain": 0.56, "lowest_form": {"direction": ["[1 1 0]", null, "[1 -1 0]"], "mean_distance_from_Ca_to_its_5_nearest_Sb_Å": [3.05, 3.056, 3.071], "mean_distance_from_an_empty_site_of_Ga_to_its_neighbours_Å": [2.571, 2.581, 2.59]}, "saddle": {"direction": ["[0 1 -1]", null, "[1 0 1]"], "mean_distance_from_Ca_to_its_4_nearest_Sb_Å": [3.042, 3.054, 3.059], "mean_distance_from_an_empty_site_of_Ga_to_its_neighbours_less_any_that_has_left_its_site_Å": [2.497, 2.508, 2.518]}, "barrier_eV": [1.935, 1.911, 1.897]}}, "run_times": ["r²SCAN relaxation and search for lower states of the perfect supercell, in the DFT code (256 atoms): 336 s on 32 vCPUs (Intel Xeon).", "r²SCAN relaxation and search for lower states, in the DFT code (255 atoms): 752 s on 32 vCPUs (AMD EPYC 9755).", "r²SCAN relaxations and searches for lower states under strain of the perfect supercell, in the DFT code, 8 runs (256 atoms): 1,083 to 2,078 s each on 32 vCPUs (AMD EPYC 9755, Intel Xeon 6975P-C).", "r²SCAN relaxations and searches for lower states under strain, in the DFT code (255 atoms): 6,143 s on 32 vCPUs (AMD EPYC 9755).", "r²SCAN saddle search and search for lower states, in the DFT code (255 atoms): 4,983 s on 32 vCPUs (AMD EPYC 9755).", "r²SCAN saddle searches and searches for lower states under strain, in the DFT code (255 atoms): 19,549 s on 32 vCPUs (AMD EPYC 9755).", "HSE06 relaxation and search for lower states of the perfect supercell, in the DFT code (256 atoms): 101 s on one H100.", "HSE06 relaxation and search for lower states, in the DFT code (255 atoms): 118 s on one H100.", "HSE06 saddle search and search for lower states, in the DFT code (255 atoms): 166 s on one H100.", "PBEsol relaxation and search for lower states of the perfect supercell, in the DFT code (256 atoms): 371 s on 32 vCPUs (AMD EPYC 9755).", "PBEsol relaxation and search for lower states, in the DFT code (255 atoms): 552 s on 32 vCPUs (AMD EPYC 9755).", "PBEsol saddle search and search for lower states, in the DFT code (255 atoms): 2,390 s on 32 vCPUs (AMD EPYC 9755)."]}